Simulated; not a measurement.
{"formula": "Y2Sc3Si4", "space_group": "P2_1/c", "property": "orbital make-up of the electronic states", "method": {"name": "r²SCAN, with Löwdin's projections of the states", "program": "our DFT code", "known_error": "In our tests on 61 crystals, our DFT code and VASP agreed within 0.05 eV on a centre and 1 point on a share nine times in ten, but another choice of orbitals often changes a share by 10 to 60% of itself, and typically moves a centre by 0.1 eV, or by 0.3 for an early metal's d and 0.7 for a metal's p."}, "notes": ["Our DFT code projects the states on free atoms' orbitals, made orthogonal by Löwdin's method, and our own script averages over energy, so counts and shares are approximate.", "A shell's centre is the mean energy of the middle 80% of its filled states, over all its element's atoms, and its marks are the means around their 10% and 90% points. Its count includes its share of the bonds, so a formally empty shell has one too.", "Energies are from the Fermi level, and states are counted down to −17 eV. A shell may have gaps between its marks, so its centre is a mean and needn't be a level. Weight in a distant band can pull a mark far out, and the centre too.", "Densities of states are of both spins, and are converged to about 5%, except beside narrow peaks and in dips. Those at the Fermi level are averaged over about 0.1 eV, so beside a steep edge they take in its tail.", "The rest of the states lies in shells that aren't named, such as most elements' outer s, or in no orbital, as between the atoms. Most metals' empty p shells aren't projected on, so their neighbours' counts and shares take in part of that weight.", "The d shells of Y and Sc are wide enough to take in part of the neighbours' states, so their weight in the filled states and at the Fermi level can be too high."], "structure": {"cell": {"a": 7.378, "b": 7.401, "c": 7.077, "beta": 108.16}, "sites": [["Y", "4e", 0.3049, 0.1749, 0.4263], ["Sc", "2a", 0, 0, 0], ["Sc", "4e", 0.2503, 0.6789, 0.2507], ["Si", "4e", 0.0063, 0.1214, 0.6275], ["Si", "4e", 0.4223, 0.5359, 0.6339]], "relaxed_in": "r²SCAN", "starting_structure": "a calculated one from the Alexandria database"}, "values": {"filled_shells": {"Y 4d": {"electrons_per_atom": 2.2, "centre_eV": -2.28, "lower_mark_eV": -6.8, "upper_mark_eV": -0.2}, "Sc 3d": {"electrons_per_atom": 1.9, "centre_eV": -1.81, "lower_mark_eV": -5.5, "upper_mark_eV": -0.2}, "Si 3p": {"electrons_per_atom": 3.2, "centre_eV": -2.57, "lower_mark_eV": -5.0, "upper_mark_eV": -1.2}}, "states_at_the_fermi_level_per_eV_per_atom": 0.76, "mean_states_per_eV_per_atom_in_ranges_from_the_fermi_level": {"−1.5 to 0 eV": 0.5, "−0.3 to 0 eV": 0.71, "0 to 0.3 eV": 0.78, "0 to 1.5 eV": 0.58}, "shares_at_the_fermi_level_percent": {"Sc 3d": 53, "Y 4d": 26, "Si 3p": 12, "the rest": 9}, "states_at_the_fermi_level_per_eV_per_atom_of_its_element": {"Y 4d": 0.9, "Sc 3d": 1.2, "Si 3p": 0.21}}, "ground_state": {"method": "r²SCAN", "program": "our DFT code", "energy_above_hull_meV_per_atom": 0, "magnetic_order": "none"}, "notes_on_the_results": {"notes": ["Within 1.5 eV of the Fermi level the density of states, per eV and atom and averaged over about 0.1 eV, is highest (1.24) at the lower end of that range. Within 1.5 eV of the Fermi level it is lowest (0.029) at −0.65 eV."]}, "run_times": {"this_property": ["Our DFT code, r²SCAN single point with density of states (18 atoms, 150 k-points, 900-point k-mesh for the density of states): 66 s on 16 vCPUs (AMD EPYC)."]}}